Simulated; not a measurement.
{"formula": "Zr3Au", "space_group": "Pm-3n", "property": "surface energy and work function", "of": {"face": "(1 0 0)", "terminations": ["half a plane of Zr, with Zr2Au at 1.38 Å beneath it as cut", "half a plane of Zr, with Zr2Au at 1.38 Å beneath it as cut"]}, "method": {"name": "r²SCAN on a slab", "program": "dft", "known_error": "In our r²SCAN tests, work functions were 0.2 eV too low on average and up to 0.7 (37 faces of 16 crystals), and five elements' mean surface energies within 21% of measurement; compounds' are untested."}, "notes": ["The surface stress is rough: in our test on one face of a metal, it went from 0.8 to 1.9 N/m with the mesh and the thickness.", "The cut leaves half of one plane on each side, and a face that ends in a whole plane can have very different values.", "The cut breaks 29.7 Zr–Zr (2.75 to 3.37 Å) and 19.8 Zr–Au (3.08 Å) bonds per nm², for the two new faces together.", "The slab's two sides end in the same planes, but their atoms may lie differently, so its energy and stress are their means, and any pair of numbers has one for each.", "The slab is bare and stoichiometric. A learned potential (PET-OMat) chose its cut and starting positions, from which r²SCAN relaxed it, with its middle held. A reconstruction may have been missed, and no other thickness was tried.", "The values leave out spin–orbit coupling."], "values": {"mean_surface_energy_J_per_m2": 1.89, "work_function_eV": [3.52, 3.57], "mean_tensile_surface_stress_averaged_over_directions_N_per_m": 1.8, "outer_atoms_move_out_from_slab_middle_A": [{"Zr": -0.12}, {"Zr": -0.14}]}, "structure": {"cell": {"a": 5.508}, "sites": [["Zr", "6c", 0.25, 0, 0.5], ["Au", "2a", 0, 0, 0]], "relaxed_in": "r²SCAN", "starting_structure": "a measured one from the Crystallography Open Database", "slab": {"atoms": 48, "thickness_A": 16.5, "surface_cell": {"a": 5.51, "b": 11.02, "gamma": 90.0}}}, "ground_state": {"method": "r²SCAN", "program": "dft", "energy_above_hull_meV_per_atom": 0, "magnetic_order": "none"}, "notes_on_the_results": {"notes": ["Another cut of this face gives 1.87 J/m², as the mean of its two sides.", "Another cut of this face gives 1.87 J/m²."]}, "run_times": {"this_property": ["The learned potential PET-OMat, first guess at the structure, which DFT may not use (8 atoms): 18 s on 4 vCPUs (AMD EPYC).", "The learned potential PET-OMat, screening and relaxations of candidate slabs, 3 runs (at most 112 atoms): from 32 s (1 face) to 1.8 min (8 faces) on 16 vCPUs, summing to 2.9 min.", "r²SCAN relaxation in a fixed cell, 6 runs (cell with vacuum): from 39 s (24 atoms, 35 k-points, 6 steps) to 2.7 min (48 atoms, 28 k-points, 6 steps) on 16 vCPUs (AMD EPYC), summing to 7.7 min.", "r²SCAN single point, 8 runs: from 19 s (16 atoms, 588 k-points) to 85 s (24 atoms, 70 k-points, cell with vacuum) on 16 vCPUs, summing to 6.5 min.", "r²SCAN single point, 3 runs (8 atoms): from 33 s (1,200 k-points) to 99 s (1,218 k-points) on 4 vCPUs (AMD EPYC), summing to 3.2 min.", "Together these used 4.8 vCPU-hours.", "These runs were for 6 cuts of its faces together."]}}